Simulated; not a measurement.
{"formula": "K3SiF7", "space_group": "P4/mbm", "property": "Seebeck coefficient against doping and temperature", "of": {"carriers": "electrons"}, "method": {"name": "Boltzmann equation at a constant relaxation time, on HSE06's bands with spin–orbit coupling, as our own script fitted them to its levels and r²SCAN's", "program": "The DFT code and BoltzTraP2 26.3.1", "known_error": "In our only tests with gaps over 1 eV in r²SCAN, on three oxides and TiCoSb, whose gaps reach 2.2 eV, it fell short of all 14 measured coefficients, typically by a third."}, "notes": ["BoltzTraP2 interpolated the bands from 41 k-points that symmetry leaves distinct, and misses further points near the edges by about 1 meV.", "Each mass is that of one parabolic band with as many electrons and the same conductivity or Seebeck coefficient.", "The values without an axis are for grains of all orientations side by side.", "While one sign of carrier conducts, the coefficient depends on how the relaxation time changes with energy, and not on its length. The second set of values has scattering in proportion to the density of states, which in doped crystals missed measurements by more, nearly always falling short, and sometimes had the wrong sign.", "The highest power factor is sought among the dopings of 10¹⁷ to 10²¹ per cm³ that give the coefficient the carriers' own sign, and leave the Fermi level within 0.5 eV of the gap.", "Doping only moves the Fermi level in the static crystal's bands, which is crude at 10²¹ per cm³. Phonon drag and polarons are left out, and whether the crystal can be so doped or so heated isn't calculated.", "The remaining notes are on the crystal's structure and ground state.", "The gap of a halide in r²SCAN is typically 25 to 35% too narrow, by our tests."], "caution": "Some of these results are doubtful; see the notes after them.", "values": {"net_doping_per_cm3": [1e+18, 1e+19, 1e+20, 1e+21], "seebeck_coefficient_microvolt_per_K": {"300 K": [-416, -224, -73, null], "600 K": [-505, -309, -132, null], "900 K": [-558, -361, -176, null]}, "seebeck_coefficient_with_scattering_by_density_of_states_microvolt_per_K": {"300 K": [-368, -182, -48, null], "600 K": [-458, -263, -96, null], "900 K": [-510, -314, -135, null]}, "seebeck_coefficient_by_axis_microvolt_per_K": {"a": {"300 K": [-416, -224, -72, null], "600 K": [-504, -308, -132, null], "900 K": [-558, -361, -176, null]}, "c": {"300 K": [-415, -223, -74, null], "600 K": [-505, -309, -133, null], "900 K": [-559, -362, -176, null]}}, "conductivity_over_relaxation_time_1e18_per_ohm_m_s": {"300 K": [0.051, 0.51, 5.0, null], "600 K": [0.05, 0.5, 4.9, null], "900 K": [0.05, 0.5, 4.9, null]}, "conductivity_over_relaxation_time_by_axis_1e18_per_ohm_m_s": {"a": {"300 K": [0.052, 0.52, 5.0, null], "600 K": [0.051, 0.51, 5.0, null], "900 K": [0.05, 0.5, 4.9, null]}, "c": {"300 K": [0.051, 0.5, 4.9, null], "600 K": [0.05, 0.5, 4.9, null], "900 K": [0.049, 0.49, 4.8, null]}}, "fermi_level_above_the_conduction_band_bottom_eV": {"300 K": [-0.06, 0.01, 0.14, null], "600 K": [-0.17, -0.05, 0.12, null], "900 K": [-0.31, -0.13, 0.1, null]}, "conductivity_mass_in_electron_masses": {"300 K": [0.55, 0.55, 0.56, null], "600 K": [0.56, 0.56, 0.57, null], "900 K": [0.57, 0.57, 0.58, null]}, "seebeck_mass_in_electron_masses": {"300 K": [0.55, 0.54, 0.54, null], "600 K": [0.55, 0.55, 0.55, null], "900 K": [0.55, 0.55, 0.56, null]}, "highest_power_factor_over_relaxation_time_1e10_W_per_m_K2_s": {"300 K": 3.1, "600 K": 8.6, "900 K": 16}, "doping_at_that_power_factor_per_cm3": {"300 K": 3e+19, "600 K": 1e+20, "900 K": 2e+20}, "seebeck_coefficient_at_that_power_factor_microvolt_per_K": {"300 K": -135, "600 K": -125, "900 K": -129}, "gap_of_these_bands_eV": 8.41}, "structure": {"cell": {"a": 7.623, "c": 5.521}, "sites": [["K", "2a", 0, 0, 0], ["K", "4h", 0.1919, 0.6919, 0.5], ["Si", "2d", 0, 0.5, 0], ["F", "2b", 0, 0, 0.5], ["F", "4g", 0.1567, 0.6567, 0], ["F", "8k", 0.3899, 0.8899, 0.2191]], "relaxed_in": "r²SCAN", "starting_structure": "a calculated one from the Materials Project"}, "ground_state": {"method": "r²SCAN", "program": "dft", "energy_above_hull_meV_per_atom": 0, "magnetic_order": "none"}, "notes_on_the_results": {"notes": ["The bands are r²SCAN's, corrected by a fit to HSE06's own levels at 36 k-points. Near the edges the fit misses a point that is left out of it by about 1 meV, on average.", "The bands have a gap of 8.41 eV, against a gap of 7.14 eV in r²SCAN with spin–orbit coupling.", "Within 0.3 eV of their bottom, the conduction bands have minima at Γ (one valley).", "A null Seebeck coefficient at one doping is where the Fermi level would lie over 0.5 eV beyond the gap, which wasn't calculated."]}, "run_times": {"this_property": ["r²SCAN+SOC single point with band energies, 4 runs (22 atoms, 36 k-points): from 18 s (bands at 4 k-points) to 48 s (bands at 45 k-points) on 16 vCPUs (Intel Xeon), summing to 1.9 min.", "Gaussian-process model of a hybrid's correction to the bands, 3 runs: 1 s each on 4 vCPUs (AMD EPYC), summing to 3 s.", "HSE06+SOC single point with band energies, 5 runs (22 atoms, 3×3×3 k-mesh, bands at 6 k-points, light settings): 72 s to 2.3 min each on 32 vCPUs (Intel Xeon), summing to 9.4 min.", "BoltzTraP2, band interpolation and Boltzmann transport (22 atoms, 7 bands, 41 irreducible k-points): 2 s on 4 vCPUs (AMD EPYC).", "BoltzTraP2, band interpolation and search for valleys (22 atoms, 7 bands, 41 irreducible k-points): 1 s on 4 vCPUs (AMD EPYC).", "Together these used 5.6 vCPU-hours."]}}